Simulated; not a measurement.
{"formula": "LaFeAl3", "space_group": "Pm-3m", "property": "orbital make-up of the electronic states", "method": {"name": "r²SCAN, with Löwdin's projections of the states", "program": "our DFT code", "known_error": "In our tests on 61 crystals, our DFT code and VASP agreed within 0.05 eV on a centre and 1 point on a share nine times in ten, but another choice of orbitals often changes a share by 10 to 60% of itself, and typically moves a centre by 0.1 eV, or by 0.3 for an early metal's d and 0.7 for a metal's p."}, "notes": ["Our DFT code projects the states on free atoms' orbitals, made orthogonal by Löwdin's method, and our own script averages over energy, so counts and shares are approximate.", "A shell's centre is the mean energy of the middle 80% of its filled states, over all its element's atoms, and its marks are the means around their 10% and 90% points. Its count includes its share of the bonds, so a formally empty shell has one too.", "Energies are from the Fermi level, and states are counted down to −12 eV, or −17 for La 5d and Al 3p. A shell may have gaps between its marks, so its centre is a mean and needn't be a level. Weight in a distant band can pull a mark far out, and the centre too.", "Densities of states are of both spins, and are converged to about 5%, except beside narrow peaks and in dips. Those at the Fermi level are averaged over about 0.1 eV, so beside a steep edge they take in its tail.", "The rest of the states lies in shells that aren't named, such as most elements' outer s, or in no orbital, as between the atoms. Most metals' empty p shells aren't projected on, so their neighbours' counts and shares take in part of that weight.", "The d shell of La is wide enough to take in part of the neighbours' states, so its weight in the filled states and at the Fermi level can be too high.", "The f shell of La is empty in the free atom, so its count is mixed in from other states, and its weight in the filled states and at the Fermi level depends much on the projection.", "The remaining notes are on the crystal's structure and ground state.", "r²SCAN puts the magnetic metals Cr, Fe and Co too low in energy beside many of their compounds, so one that has been made can seem unstable, most of all where that element is among its competing phases.", "r²SCAN can give a metal moments that are too large, or that the real one lacks, and can choose the wrong order."], "structure": {"cell": {"a": 4.584}, "sites": [["La", "1a", 0, 0, 0], ["Fe", "1b", 0.5, 0.5, 0.5], ["Al", "3c", 0, 0.5, 0.5]], "relaxed_in": "r²SCAN", "starting_structure": "a calculated one from the Alexandria database"}, "values": {"filled_shells": {"La 5d": {"electrons_per_atom": 2.6, "centre_eV": -2.59, "lower_mark_eV": -5.7, "upper_mark_eV": -0.5}, "La 4f": {"electrons_per_atom": 0.2, "centre_eV": -1.69, "lower_mark_eV": -4.2, "upper_mark_eV": -0.3}, "Fe 3d": {"electrons_per_atom": 7.2, "centre_eV": -2.24, "lower_mark_eV": -3.5, "upper_mark_eV": -0.9}, "Al 3p": {"electrons_per_atom": 1.9, "centre_eV": -2.99, "lower_mark_eV": -6.2, "upper_mark_eV": -1.2}}, "states_at_the_fermi_level_per_eV_per_atom": 0.24, "mean_states_per_eV_per_atom_in_ranges_from_the_fermi_level": {"−1.5 to 0 eV": 0.45, "−0.3 to 0 eV": 0.32, "0 to 0.3 eV": 0.21, "0 to 1.5 eV": 0.64}, "shares_at_the_fermi_level_percent": {"Fe 3d": 37, "La 5d": 31, "Al 3p": 22, "La 4f": 4, "the rest": 5}, "states_at_the_fermi_level_per_eV_per_atom_of_its_element": {"La 5d": 0.38, "La 4f": 0.05, "Fe 3d": 0.45, "Al 3p": 0.089}}, "ground_state": {"method": "r²SCAN", "program": "our DFT code", "energy_above_hull_meV_per_atom": 89, "magnetic_order": "antiferromagnetic"}, "notes_on_the_results": {"notes": ["Within 1.5 eV of the Fermi level the density of states, per eV and atom and averaged over about 0.1 eV, is highest (1.44) at +1.35 eV. Within 1.5 eV of the Fermi level it is lowest (0.20) at +0.15 eV."]}, "run_times": {"this_property": ["Our DFT code, r²SCAN single point with density of states (10 atoms, 256 k-points, 1,372-point k-mesh for the density of states, spin-polarised): 19 s on 16 vCPUs (AMD EPYC)."]}}